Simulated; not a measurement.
{"title": "Diffusion of Al through Hf, by vacancies", "series": ["Al in elemental metals, on the host's site", "Guests in Hf, on the host's site"], "method": "Plane-wave PAW DFT in our DFT code, in a neutral periodic cell of the ideal crystal, of fixed size, at 0 K, with no zero-point energy or spin–orbit coupling. The learned potential PET-MAD-S 1.6 proposed starting structures, and gives none of the values. r²SCAN relaxed them with quicker settings: a 2×2×2 k-mesh, a smearing of 0.2 eV, coarser grids, larger cores for a host's late metals, and plane waves that fade out around 390 eV. r²SCAN's energies are single points at those structures, on a 5×5×5 mesh (interpolated from a coarser one) with that cutoff at 390 eV and a search for lower electronic and magnetic states, and are extrapolated from a smearing of 0.1 eV to none. PBEsol, RPBE and optB86b-vdW gave single points on the coarse mesh, with spin only where r²SCAN has moments and with those structures stretched to each one's own lattice, and take r²SCAN's correction for the mesh.", "search": "The potential found 7 forms and tried 28 paths between them. r²SCAN then made 8 relaxations, screened the saddles that could matter by single points, and made 6 climbing-image elastic bands, from bent starts. No saddle's vibrations were calculated. The search allows one vacancy, within 5.7 Å of the guest, and at most one host atom on a wrong site, so it leaves out clusters of vacancies. This is diffusion through the perfect lattice, while in a real film grain boundaries are often much faster.", "definitions": "The migration barrier is the highest saddle of the lowest path found on which the guest can travel without end, over the defect's lowest form. The pair has to travel as a whole, so the vacancy must also get round the guest, or leave it and come back. A binding energy is positive where the two attract. The activation energies are the highest saddle over the lone guest on its site, with and without the cost of making the vacancy, and hold at low temperature while few guests are paired. But where a vacancy costs less than the binding energy, most guests on these sites are paired in equilibrium, so the one with equilibrium vacancies counts from the pair, and equals the migration barrier. Clusters aren't allowed for. A guest that prefers another sort of site has to pay that difference too. A removed host atom joins the host. A relaxation volume is by how much the defect would swell the crystal at a fixed shape (which the bulk modulus also assumes), and directions are on the conventional cell's three axes.", "known_errors": "Against measurements, the main method's activation energies were 7% off on average (0.23 eV, and at worst 32% too low, for Pt in Pt) for self-diffusion in 9 metals, and 6% off on average (0.22 eV, and at worst 17% too high, for Al in Zr) for 14 solutes in Ni, W, Ti and Zr. Differences between guests in one host were off by 0.28 eV, which is 74% of their mean size, and 10 of the 11 over 0.3 eV had the right sign. That misses our mark for the differences. The barrier wasn't checked apart from the other terms. In tests, a final mesh 1.6 times as dense moved 9 barriers by 0.01 eV on average (0.4% of their size, and 0.03 eV at most), and 21 vacancies' formation energies by 0.03 eV on average (1.4% of their size, and 0.13 eV at most). Cells of twice the size moved 14 barriers by 0.09 eV on average (3.0% of their size, and 0.39 eV at most), and 12 vacancies' formation energies by 0.07 eV on average (2.3% of their size, and 0.29 eV at most). VASP in our DFT code's place moved 7 barriers by 0.01 eV on average (0.3% of their size, and 0.02 eV at most), and 4 vacancies' formation energies by 0.01 eV on average (0.3% of their size, and 0.02 eV at most). The search can miss a lower path or form. Of 53 routes that a test searched again, twice as hard and with other potentials, 4 ended with a saddle or a resting form over 0.1 eV lower, and 2 with one that much higher, by up to 23% of the barrier. Binding energies are less sure in proportion. The denser mesh moved 7 of them by 0.03 eV on average (9% of their size, and 0.06 eV at most), and the larger cells moved 10 by 0.04 eV (10%, and 0.14 eV at most).", "host": {"name": "Hf", "structure": "hexagonal close-packed", "space_group": "P6_3/mmc (194)", "r²SCAN lattice constants, Å": [3.199, 3.199, 5.047], "r²SCAN bulk modulus, GPa": 110, "supercell": "96 sites, at least 12.79 Å from their images"}, "values": {"migration barrier, eV": {"r²SCAN": 1.09, "PBEsol": 1.04, "RPBE": 1.0, "optB86b-vdW": 0.98}, "vacancy's formation energy, eV": {"r²SCAN": 2.52, "PBEsol": 2.35, "RPBE": 2.24, "optB86b-vdW": 2.32}, "activation energy with equilibrium vacancies, eV": {"r²SCAN": 3.61, "PBEsol": 3.39, "RPBE": 3.24, "optB86b-vdW": 3.3}, "binding energy of the lowest pair, eV": {"r²SCAN": 0.0, "PBEsol": 0.0, "RPBE": 0.0, "optB86b-vdW": 0.0}, "activation energy at a fixed concentration of vacancies, eV": {"r²SCAN": 1.09, "PBEsol": 1.04, "RPBE": 1.0, "optB86b-vdW": 0.97}, "r²SCAN binding energy of a pair 5.5 Å apart, partly with the quicker settings, eV": -0.04, "the path's highest hop that moves the guest": {"in which": "the guest moves 3.28 Å", "its top over the lowest pair, eV": {"r²SCAN": 1.09, "PBEsol": 1.04, "RPBE": 0.96, "optB86b-vdW": 0.98}}, "directions": "That barrier is for travel within the (0 0 1) plane or any equivalent. A vacancy that goes further than 5.7 Å from the guest wasn't tried, and might open more directions at that barrier.", "migration barrier in all three dimensions (an upper bound), eV": {"r²SCAN": 1.28, "PBEsol": 1.17, "RPBE": 1.11, "optB86b-vdW": 1.1}, "agreement": "r²SCAN, PBEsol, RPBE and optB86b-vdW put the migration barrier from 0.98 to 1.09 eV, a spread of 10% of r²SCAN's value."}, "rates": {"about": "Each is log₁₀ of a rate in s⁻¹, as ν exp(−E/kT) with that functional's energy. ν is 4.1 THz, the frequency in a sine-shaped well of the limiting hop's r²SCAN height, length and mass. That leaves out the entropy and the number of equivalent hops, which can add two or more decades, and an error of 0.1 eV is 0.75 decades at 400 °C.", "one pair's passages over the highest saddle": {"100 °C": {"r²SCAN": -2.1, "PBEsol": -1.4, "RPBE": -0.9, "optB86b-vdW": -0.6}, "400 °C": {"r²SCAN": 4.5, "PBEsol": 4.8, "RPBE": 5.1, "optB86b-vdW": 5.3}, "800 °C": {"r²SCAN": 7.5, "PBEsol": 7.7, "RPBE": 7.9, "optB86b-vdW": 8.0}}, "one guest atom's, with equilibrium vacancies": {"100 °C": {"r²SCAN": -36.2, "PBEsol": -33.2, "RPBE": -31.2, "optB86b-vdW": -31.9}, "400 °C": {"r²SCAN": -14.4, "PBEsol": -12.8, "RPBE": -11.7, "optB86b-vdW": -12.1}, "800 °C": {"r²SCAN": -4.3, "PBEsol": -3.3, "RPBE": -2.6, "optB86b-vdW": -2.9}}}, "the lowest form, in r²SCAN": {"form": "The guest is on a site of Hf, 0.06 Å from its centre. Empty site: Hf (4.4 Å from the guest).", "guest's nearest atoms' distances, Å": {"Hf": [3.05, 3.05, 3.08, 3.08, 3.09, 3.11, 3.14, 3.14, 3.16, 3.16, 3.18, 3.19]}, "guest's moment, μB": 0.0, "relaxation volume, Å³": -15.1, "atoms around the guest (x y z from it, Å)": "Hf -0.09 1.76 2.49; Hf 1.48 -0.96 2.49; Hf -0.03 1.79 -2.50; Hf 1.54 -0.93 -2.50; Hf -1.61 -0.93 2.47; Hf -1.59 -0.93 -2.50; Hf 3.14 -0.01 0.00; Hf 1.56 2.72 -0.01; Hf 1.51 -2.77 -0.02; Hf -1.65 2.70 -0.02; Hf -1.59 -2.76 -0.02; Hf -3.19 0.00 -0.02"}, "the highest saddle, in r²SCAN": {"on a hop in which": "the guest moves 3.28 Å", "guest's nearest atoms' distances, Å": {"Hf": [2.76, 2.91, 2.92, 2.99, 3.28, 3.28, 3.28, 3.29]}, "guest's moment, μB": 0.0, "relaxation volume, Å³": -10.7, "atoms around the guest (x y z from it, Å)": "Hf 0.00 2.76 0.00; Hf 0.01 -1.32 -2.59; Hf 0.01 -1.32 2.60; Hf 0.00 -2.99 0.00; Hf -1.57 1.54 -2.43; Hf 1.58 1.54 -2.43; Hf -1.58 1.54 2.44; Hf 1.58 1.54 2.44"}, "path": {"about": "Energies here are r²SCAN's with the quicker settings, over form A, which is the lowest with the final ones. These hops can be repeated without end, and each round advances the guest by 2.77 Å along [2 1 0] on average.", "forms": {"A": {"energy, eV": 0.0, "form": "The guest is on a site of Hf, 0.06 Å from its centre. Empty site: Hf (4.4 Å from the guest)."}, "B": {"energy, eV": 0.02, "form": "The guest is on a site of Hf, 0.02 Å from its centre. Empty site: Hf (3.2 Å from the guest)."}, "C": {"energy, eV": 0.06, "form": "The guest is on a site of Hf, 0.06 Å from its centre. Empty site: Hf (3.2 Å from the guest)."}, "D": {"energy, eV": 0.05, "form": "The guest is on a site of Hf, 0.02 Å from its centre. Empty site: Hf (5.5 Å from the guest)."}}, "hops": [{"from": "B", "to": "C", "in which": "an atom of Hf moves 2.99 Å", "top, eV": 0.96}, {"from": "C", "to": "D", "in which": "an atom of Hf moves 3.17 Å", "top, eV": 1.04}, {"from": "D", "to": "C", "in which": "an atom of Hf moves 3.17 Å", "top, eV": 1.04}, {"from": "C", "to": "C", "in which": "the guest moves 3.28 Å", "top, eV": 1.09}, {"from": "C", "to": "B", "in which": "an atom of Hf moves 2.99 Å", "top, eV": 0.96}]}, "run_times": ["r²SCAN relaxation of the perfect supercell, in our DFT code (96 atoms): 105 s on 16 vCPUs (AMD EPYC).", "r²SCAN single points at the full cutoff, on the fine mesh with a search for lower electronic states, and on the coarse mesh, in our DFT code, 11 runs (95 to 96 atoms): 943 to 7,027 s each on 32 vCPUs (AMD EPYC, Intel Xeon).", "single points in PBEsol, RPBE, optB86b-vdW, in our DFT code, 3 runs (95 to 96 atoms): 333 to 464 s each on 8 vCPUs (AMD EPYC).", "relaxations of a reference crystal or molecule in each functional, in our DFT code, 4 runs (1 to 2 atoms): 5 to 22 s each on 8 vCPUs (AMD EPYC, Intel Xeon).", "a search for forms and paths with the learned potential PET-MAD-S 1.6, which only proposes structures (95 atoms): 212 s on 8 vCPUs (AMD EPYC).", "a stretch of the search for the lowest path, which is many r²SCAN relaxations and elastic bands, in our DFT code, 3 runs (95 atoms): 1,759 to 2,765 s each on 16 vCPUs (AMD EPYC, Intel Xeon).", "single points in PBEsol, RPBE, optB86b-vdW, in our DFT code (95 atoms): 6,955 s on 16 vCPUs (Intel Xeon).", "a search for single sites' forms with the learned potential PET-MAD-S 1.6, which only proposes structures, 2 runs (95 to 96 atoms): 34 to 109 s each on 4 vCPUs (AMD EPYC).", "r²SCAN relaxations of one site, in our DFT code, 2 runs (95 to 96 atoms): 243 to 364 s each on 8 vCPUs (AMD EPYC)."]}